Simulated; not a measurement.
{"series": "Responses to fields and strains: Hf0.5Zr0.5O2 with 2 X on cation sites and 2 Ta on cation sites, in a cell of 32 formula units, as a (001) film at 0% strain", "what_changes": "the element X", "about": "These values are gathered from the members' own records, and the series may have further members that aren't given here. A pair of members is compared in the methods that have both. The methods disagree on it if two put it in opposite orders, each by more than any stated margin, and it's otherwise too close to tell if one is within that margin. Signs are counted likewise. A percentage is null where the mean size is within the margin. Agreement between methods doesn't show that they're right.", "quantities": [{"quantity": "the polar phase's static permittivity normal to the film", "methods_and_checks": ["DFT, for one domain at 0 K, from structures that the learned potential PET-MAD proposed. Each functional has its own relaxations. Against measurements, the static permittivity of stress-free cells in r²SCAN+rVV10 had errors of −31 to +145% (8 values) in HfO2 and its alloys and −11 to +27% (6 values) in ZrO2 and its alloys."], "members": [{"member": "Y", "r²SCAN+rVV10": 24.3, "r²SCAN": 25.2, "PBEsol": 25.1, "LDA": 23.5}, {"member": "La", "r²SCAN+rVV10": 26.0, "r²SCAN": 27.0, "PBEsol": 26.9, "LDA": 25.2}, {"member": "Al", "r²SCAN+rVV10": 25.4, "r²SCAN": 26.8, "PBEsol": 26.1, "LDA": 24.2}], "agreement": {"margin": 0.3, "all methods": {"on_each_member's_sign": {"agree": 3, "disagree": 0}, "on_each_pair's_order": {"agree": 2, "disagree": 0, "too_close_to_tell": 1}}, "r²SCAN against r²SCAN+rVV10": {"on_each_member's_sign": {"agree": 3, "disagree": 0}, "on_each_pair's_order": {"agree": 2, "disagree": 0, "too_close_to_tell": 1}, "mean_difference": 1.1, "mean_absolute_difference_as_percent_of_the_mean_size": 4.4, "mean_absolute_difference_in_changes_between_members_as_percent_of_their_mean_size": 29.4}, "PBEsol against r²SCAN+rVV10": {"on_each_member's_sign": {"agree": 3, "disagree": 0}, "on_each_pair's_order": {"agree": 3, "disagree": 0}, "mean_difference": 0.8, "mean_absolute_difference_as_percent_of_the_mean_size": 3.2, "mean_absolute_difference_in_changes_between_members_as_percent_of_their_mean_size": 11.8}, "LDA against r²SCAN+rVV10": {"on_each_member's_sign": {"agree": 3, "disagree": 0}, "on_each_pair's_order": {"agree": 3, "disagree": 0}, "mean_difference": -0.933, "mean_absolute_difference_as_percent_of_the_mean_size": 3.7, "mean_absolute_difference_in_changes_between_members_as_percent_of_their_mean_size": 23.5}}}, {"quantity": "the polar phase's e33, in C/m²", "methods_and_checks": ["DFT, for one domain at 0 K, from structures that the learned potential PET-MAD proposed. Each functional has its own relaxations. Signs are for an axis along the polarisation, as counted from the fluorite structure. This quantity wasn't checked against measurements in HfO2 or ZrO2."], "members": [{"member": "Y", "r²SCAN+rVV10": -1.55, "r²SCAN": -1.41, "PBEsol": -1.45, "LDA": -1.63}, {"member": "La", "r²SCAN+rVV10": -1.69, "r²SCAN": -1.55, "PBEsol": -1.57, "LDA": -1.75}, {"member": "Al", "r²SCAN+rVV10": -1.64, "r²SCAN": -1.61, "PBEsol": -1.55, "LDA": -1.67}], "agreement": {"margin": 0.015, "all methods": {"on_each_member's_sign": {"agree": 3, "disagree": 0}, "on_each_pair's_order": {"agree": 2, "disagree": 1}}, "r²SCAN against r²SCAN+rVV10": {"on_each_member's_sign": {"agree": 3, "disagree": 0}, "on_each_pair's_order": {"agree": 2, "disagree": 1}, "mean_difference": 0.103, "mean_absolute_difference_as_percent_of_the_mean_size": 6.4, "mean_absolute_difference_in_changes_between_members_as_percent_of_their_mean_size": 78.6}, "PBEsol against r²SCAN+rVV10": {"on_each_member's_sign": {"agree": 3, "disagree": 0}, "on_each_pair's_order": {"agree": 3, "disagree": 0}, "mean_difference": 0.103, "mean_absolute_difference_as_percent_of_the_mean_size": 6.4, "mean_absolute_difference_in_changes_between_members_as_percent_of_their_mean_size": 21.4}, "LDA against r²SCAN+rVV10": {"on_each_member's_sign": {"agree": 3, "disagree": 0}, "on_each_pair's_order": {"agree": 3, "disagree": 0}, "mean_difference": -0.0567, "mean_absolute_difference_as_percent_of_the_mean_size": 3.5, "mean_absolute_difference_in_changes_between_members_as_percent_of_their_mean_size": 35.7}}}, {"quantity": "the polar phase's d33 with its plane clamped, in pm/V", "methods_and_checks": ["DFT, for one domain at 0 K, from structures that the learned potential PET-MAD proposed. Each functional has its own relaxations. Signs are for an axis along the polarisation, as counted from the fluorite structure. This quantity wasn't checked against measurements in HfO2 or ZrO2."], "members": [{"member": "Y", "r²SCAN+rVV10": -4.11, "r²SCAN": -3.72, "PBEsol": -3.99, "LDA": -4.34}, {"member": "La", "r²SCAN+rVV10": -4.74, "r²SCAN": -4.3, "PBEsol": -4.52, "LDA": -4.91}, {"member": "Al", "r²SCAN+rVV10": -4.22, "r²SCAN": -4.21, "PBEsol": -4.17, "LDA": -4.31}], "agreement": {"margin": 0.05, "all methods": {"on_each_member's_sign": {"agree": 3, "disagree": 0}, "on_each_pair's_order": {"agree": 2, "disagree": 0, "too_close_to_tell": 1}}, "r²SCAN against r²SCAN+rVV10": {"on_each_member's_sign": {"agree": 3, "disagree": 0}, "on_each_pair's_order": {"agree": 3, "disagree": 0}, "mean_difference": 0.28, "mean_absolute_difference_as_percent_of_the_mean_size": 6.4, "mean_absolute_difference_in_changes_between_members_as_percent_of_their_mean_size": 68.3}, "PBEsol against r²SCAN+rVV10": {"on_each_member's_sign": {"agree": 3, "disagree": 0}, "on_each_pair's_order": {"agree": 3, "disagree": 0}, "mean_difference": 0.13, "mean_absolute_difference_as_percent_of_the_mean_size": 3.0, "mean_absolute_difference_in_changes_between_members_as_percent_of_their_mean_size": 27.0}, "LDA against r²SCAN+rVV10": {"on_each_member's_sign": {"agree": 3, "disagree": 0}, "on_each_pair's_order": {"agree": 2, "disagree": 0, "too_close_to_tell": 1}, "mean_difference": -0.163, "mean_absolute_difference_as_percent_of_the_mean_size": 3.7, "mean_absolute_difference_in_changes_between_members_as_percent_of_their_mean_size": 22.2}}}, {"quantity": "the tetragonal phase's static permittivity normal to the film, with its fourfold axis in the film's plane", "methods_and_checks": ["DFT, for one domain at 0 K, from structures that the learned potential PET-MAD proposed. Each functional has its own relaxations. Against measurements, the static permittivity of stress-free cells in r²SCAN+rVV10 had errors of −31 to +145% (8 values) in HfO2 and its alloys and −11 to +27% (6 values) in ZrO2 and its alloys."], "members": [{"member": "Y", "note": "In r²SCAN the tetragonal cell has distorted with the cell's own period, and only 75% of the Hf and Zr that could have eight bonds keep them. That can halve its permittivity. The other methods are in a less distorted form. The tetragonal phase's ions don't respond linearly to fields of ±1 MV/cm in r²SCAN+rVV10, so its linear values may hold only for much smaller ones.", "r²SCAN+rVV10": 95.7, "r²SCAN": 70.6, "PBEsol": 104.7, "LDA": 87.5}, {"member": "La", "note": "In r²SCAN+rVV10, r²SCAN and PBEsol the tetragonal cell has distorted with the cell's own period, and only 46 to 68% of the Hf and Zr that could have eight bonds keep them. That can halve its permittivity. The other methods are in a less distorted form. The tetragonal phase's atoms moved further after its cell was relaxed, which leaves a stress of 0.5 GPa in r²SCAN.", "r²SCAN+rVV10": 68.7, "PBEsol": 67.0, "LDA": 52.3}, {"member": "Al", "note": "In every method the tetragonal cell has distorted with the cell's own period, and only 54 to 64% of the Hf and Zr that could have eight bonds keep them. That can halve its permittivity.", "r²SCAN+rVV10": 42.2, "r²SCAN": 40.2, "PBEsol": 39.2, "LDA": 38.1}]}, {"quantity": "the monoclinic phase's static permittivity normal to the film, with its long axis (when stress-free) along the film's normal and its twofold axis in the film's plane", "methods_and_checks": ["DFT, for one domain at 0 K, from structures that the learned potential PET-MAD proposed. Each functional has its own relaxations. Against measurements, the static permittivity of stress-free cells in r²SCAN+rVV10 had errors of −31 to +145% (8 values) in HfO2 and its alloys and −11 to +27% (6 values) in ZrO2 and its alloys."], "members": [{"member": "Y", "r²SCAN+rVV10": 15.7, "r²SCAN": 16.1, "PBEsol": 16.4, "LDA": 15.5}, {"member": "La", "r²SCAN+rVV10": 16.5, "r²SCAN": 17.0, "PBEsol": 17.1, "LDA": 16.2}, {"member": "Al", "r²SCAN+rVV10": 16.1, "r²SCAN": 16.4, "PBEsol": 16.8, "LDA": 15.9}], "agreement": {"margin": 0.2, "all methods": {"on_each_member's_sign": {"agree": 3, "disagree": 0}, "on_each_pair's_order": {"agree": 3, "disagree": 0}}, "r²SCAN against r²SCAN+rVV10": {"on_each_member's_sign": {"agree": 3, "disagree": 0}, "on_each_pair's_order": {"agree": 3, "disagree": 0}, "mean_difference": 0.4, "mean_absolute_difference_as_percent_of_the_mean_size": 2.5, "mean_absolute_difference_in_changes_between_members_as_percent_of_their_mean_size": 25.0}, "PBEsol against r²SCAN+rVV10": {"on_each_member's_sign": {"agree": 3, "disagree": 0}, "on_each_pair's_order": {"agree": 3, "disagree": 0}, "mean_difference": 0.667, "mean_absolute_difference_as_percent_of_the_mean_size": 4.1, "mean_absolute_difference_in_changes_between_members_as_percent_of_their_mean_size": 12.5}, "LDA against r²SCAN+rVV10": {"on_each_member's_sign": {"agree": 3, "disagree": 0}, "on_each_pair's_order": {"agree": 3, "disagree": 0}, "mean_difference": -0.233, "mean_absolute_difference_as_percent_of_the_mean_size": 1.4, "mean_absolute_difference_in_changes_between_members_as_percent_of_their_mean_size": 12.5}}}]}